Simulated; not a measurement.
{"series": "Ions by the loss of Cp from RuCpMe(CO)ₙ, in the gas", "what_changes": "the number of CO ligands, n", "about": "These values are gathered from the members' own records, and the series may have further members that aren't given here. A pair of members is compared in the methods that have both. The methods disagree on it if two put it in opposite orders, each by more than any stated margin, and it's otherwise too close to tell if one is within that margin. Signs are counted likewise. A percentage is null where the mean size is within the margin. Agreement between methods doesn't show that they're right.", "quantities": [{"quantity": "the threshold at 0 K of dissociative attachment, with the electron on what is lost, in eV", "methods_and_checks": ["A threshold is the least energy that an electron has to bring for the parts at rest, with no barrier or resonance calculated, and a negative one means that the step gives out energy. Single points in PySCF, in a triple-zeta basis with diffuse functions (quadruple zeta for CCSD(T)), on ωB97X-D3(BJ) structures, with a shared spin–orbit shift and, unless the value is vertical, zero-point energy. A member may never have been made. Each ion has the lowest form that any start reached. Other isomers weren't searched for, and may lie lower. Thresholds of attachment aren't checked against measurements."], "members": [{"member": "e⁻ + RuCpMe → RuMe + Cp⁻", "note": "ωB97M-V is 0.36 eV from CCSD(T) for this value, so the main value is unsure.", "ωB97M-V": 2.08, "PBE0-D3(BJ)": 2.0, "r²SCAN-D4": 2.1, "B2GP-PLYP-D3(BJ)": 2.34, "CCSD(T)": 2.43}, {"member": "e⁻ + RuCpMe(CO) → RuMe(CO) + Cp⁻", "ωB97M-V": 1.99, "PBE0-D3(BJ)": 1.91, "r²SCAN-D4": 1.94, "B2GP-PLYP-D3(BJ)": 2.18}, {"member": "e⁻ + RuCpMe(CO)2 → RuMe(CO)2 + Cp⁻", "ωB97M-V": 2.41, "PBE0-D3(BJ)": 2.37, "r²SCAN-D4": 2.37, "B2GP-PLYP-D3(BJ)": 2.78}], "agreement": {"margin": 0.05, "all methods": {"on_each_member's_sign": {"agree": 3, "disagree": 0}, "on_each_pair's_order": {"agree": 3, "disagree": 0}}, "PBE0-D3(BJ) against ωB97M-V": {"on_each_member's_sign": {"agree": 3, "disagree": 0}, "on_each_pair's_order": {"agree": 3, "disagree": 0}, "mean_difference": -0.0667, "mean_absolute_difference_as_percent_of_the_mean_size": 3.1, "mean_absolute_difference_in_changes_between_members_as_percent_of_their_mean_size": 9.5}, "r²SCAN-D4 against ωB97M-V": {"on_each_member's_sign": {"agree": 3, "disagree": 0}, "on_each_pair's_order": {"agree": 3, "disagree": 0}, "mean_difference": -0.0233, "mean_absolute_difference_as_percent_of_the_mean_size": 1.7, "mean_absolute_difference_in_changes_between_members_as_percent_of_their_mean_size": 16.7}, "B2GP-PLYP-D3(BJ) against ωB97M-V": {"on_each_member's_sign": {"agree": 3, "disagree": 0}, "on_each_pair's_order": {"agree": 3, "disagree": 0}, "mean_difference": 0.273, "mean_absolute_difference_as_percent_of_the_mean_size": 12.7, "mean_absolute_difference_in_changes_between_members_as_percent_of_their_mean_size": 42.9}}}, {"quantity": "the threshold at 0 K of dissociative ionisation, in eV", "methods_and_checks": ["A threshold is the least energy that an electron has to bring for the parts at rest, with no barrier or resonance calculated, and a negative one means that the step gives out energy. Single points in PySCF, in a triple-zeta basis with diffuse functions (quadruple zeta for CCSD(T)), on ωB97X-D3(BJ) structures, with a shared spin–orbit shift and, unless the value is vertical, zero-point energy. A member may never have been made. Each ion has the lowest form that any start reached. Other isomers weren't searched for, and may lie lower. The check that follows covers only the members that are marked as within it. On 16 measured thresholds of dissociative ionisation (of halomethanes, three hydrides and three carbonyls), ωB97M-V is off by a mean of 0.25 eV (2.1%), which passes the limit of 3% that was set beforehand, as do its trends."], "members": [{"member": "e⁻ + RuCpMe → RuMe⁺ + Cp + 2 e⁻", "note": "CCSD(T) is unsure, since its triples move it by 0.86 eV for this value. The triplet of RuMe⁺ lies too close to its quintet to be sure of its spin.", "ωB97M-V": 11.36, "PBE0-D3(BJ)": 11.19, "r²SCAN-D4": 11.25, "B2GP-PLYP-D3(BJ)": 11.62, "CCSD(T)": 11.67}, {"member": "e⁻ + RuCpMe(CO) → RuMe(CO)⁺ + Cp + 2 e⁻", "ωB97M-V": 11.17, "PBE0-D3(BJ)": 11.12, "r²SCAN-D4": 11.18, "B2GP-PLYP-D3(BJ)": 11.66}, {"member": "e⁻ + RuCpMe(CO)2 → RuMe(CO)2⁺ + Cp + 2 e⁻", "ωB97M-V": 11.32, "PBE0-D3(BJ)": 11.3, "r²SCAN-D4": 11.27, "B2GP-PLYP-D3(BJ)": 11.77}], "agreement": {"margin": 0.05, "all methods": {"on_each_member's_sign": {"agree": 3, "disagree": 0}, "on_each_pair's_order": {"agree": 1, "disagree": 0, "too_close_to_tell": 2}}, "PBE0-D3(BJ) against ωB97M-V": {"on_each_member's_sign": {"agree": 3, "disagree": 0}, "on_each_pair's_order": {"agree": 2, "disagree": 0, "too_close_to_tell": 1}, "mean_difference": -0.08, "mean_absolute_difference_as_percent_of_the_mean_size": 0.7, "mean_absolute_difference_in_changes_between_members_as_percent_of_their_mean_size": 78.9}, "r²SCAN-D4 against ωB97M-V": {"on_each_member's_sign": {"agree": 3, "disagree": 0}, "on_each_pair's_order": {"agree": 2, "disagree": 0, "too_close_to_tell": 1}, "mean_difference": -0.05, "mean_absolute_difference_as_percent_of_the_mean_size": 0.5, "mean_absolute_difference_in_changes_between_members_as_percent_of_their_mean_size": 63.2}, "B2GP-PLYP-D3(BJ) against ωB97M-V": {"on_each_member's_sign": {"agree": 3, "disagree": 0}, "on_each_pair's_order": {"agree": 1, "disagree": 0, "too_close_to_tell": 2}, "mean_difference": 0.4, "mean_absolute_difference_as_percent_of_the_mean_size": 3.5, "mean_absolute_difference_in_changes_between_members_as_percent_of_their_mean_size": 121.1}}}, {"quantity": "the threshold at 0 K of dissociative attachment, with the electron on what remains, in eV", "methods_and_checks": ["A threshold is the least energy that an electron has to bring for the parts at rest, with no barrier or resonance calculated, and a negative one means that the step gives out energy. Single points in PySCF, in a triple-zeta basis with diffuse functions (quadruple zeta for CCSD(T)), on ωB97X-D3(BJ) structures, with a shared spin–orbit shift and, unless the value is vertical, zero-point energy. A member may never have been made. Each ion has the lowest form that any start reached. Other isomers weren't searched for, and may lie lower. Thresholds of attachment aren't checked against measurements."], "members": [{"member": "e⁻ + RuCpMe → RuMe⁻ + Cp", "note": "In ωB97M-V, RuMe⁻ is a mixture of spins (⟨S²⟩ is 2.24, against 2.00 for a pure triplet), and no energy is corrected for that.", "ωB97M-V": 3.16, "PBE0-D3(BJ)": 3.09, "r²SCAN-D4": 3.01, "B2GP-PLYP-D3(BJ)": 3.59, "CCSD(T)": 3.41}, {"member": "e⁻ + RuCpMe(CO) → RuMe(CO)⁻ + Cp", "note": "The methods disagree on the spin of RuMe(CO)⁻: the singlet is lower in B2GP-PLYP-D3(BJ), by up to 0.23 eV. The relaxed RuMe(CO)⁻ is taken as the triplet in every method.", "ωB97M-V": 2.65, "PBE0-D3(BJ)": 2.48, "r²SCAN-D4": 2.47, "B2GP-PLYP-D3(BJ)": 2.8}, {"member": "e⁻ + RuCpMe(CO)2 → RuMe(CO)2⁻ + Cp", "ωB97M-V": 2.43, "PBE0-D3(BJ)": 2.23, "r²SCAN-D4": 2.08, "B2GP-PLYP-D3(BJ)": 2.21}], "agreement": {"margin": 0.05, "all methods": {"on_each_member's_sign": {"agree": 3, "disagree": 0}, "on_each_pair's_order": {"agree": 3, "disagree": 0}}, "PBE0-D3(BJ) against ωB97M-V": {"on_each_member's_sign": {"agree": 3, "disagree": 0}, "on_each_pair's_order": {"agree": 3, "disagree": 0}, "mean_difference": -0.147, "mean_absolute_difference_as_percent_of_the_mean_size": 5.3, "mean_absolute_difference_in_changes_between_members_as_percent_of_their_mean_size": 17.8}, "r²SCAN-D4 against ωB97M-V": {"on_each_member's_sign": {"agree": 3, "disagree": 0}, "on_each_pair's_order": {"agree": 3, "disagree": 0}, "mean_difference": -0.227, "mean_absolute_difference_as_percent_of_the_mean_size": 8.3, "mean_absolute_difference_in_changes_between_members_as_percent_of_their_mean_size": 27.4}, "B2GP-PLYP-D3(BJ) against ωB97M-V": {"on_each_member's_sign": {"agree": 3, "disagree": 0}, "on_each_pair's_order": {"agree": 3, "disagree": 0}, "mean_difference": 0.12, "mean_absolute_difference_as_percent_of_the_mean_size": 9.7, "mean_absolute_difference_in_changes_between_members_as_percent_of_their_mean_size": 89.0}}}]}